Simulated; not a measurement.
{"formula": "BiVO3F", "space_group": "P2_1/c", "property": "a calculation that gave no result", "of": {"calculation": "magnetocrystalline anisotropy", "settings": {"functional": "r2SCAN", "self-consistent": false}}, "method": {"name": "magnetocrystalline anisotropy, for the crystal as relaxed in r²SCAN+U (U = 1 eV on V)", "program": "dft"}, "notes": ["The remaining notes are on the crystal's structure and ground state.", "r²SCAN+U can choose the wrong magnetic order, or give one to a crystal that really has none.", "A U can give moments to a compound with one d electron that really has none, as it does the metal SrVO₃, and VO₂, whose ions really pair."], "caution": "The crystal's structure or ground state is in some doubt; see the notes after the results.", "structure": {"cell": {"a": 5.285, "b": 4.962, "c": 13.217, "beta": 107.32}, "sites": [["Bi", "4e", 0.222, 0.2026, 0.1684], ["V", "4e", 0.3717, 0.2222, 0.428], ["O", "4e", 0.0779, 0.1234, 0.3506], ["O", "4e", 0.3987, 0.0766, 0.5673], ["O", "4e", 0.4611, 0.0987, 0.8079], ["F", "4e", 0.2634, 0.5581, 0.4855]], "relaxed_in": "r²SCAN+U (U = 1 eV on V)", "starting_structure": "a calculated one from the Open Quantum Materials Database"}, "ground_state": {"method": "r²SCAN+U", "program": "dft", "energy_above_hull_meV_per_atom": 3, "magnetic_order": "ferromagnetic", "kind_of_order_is_decided_in_this_method": false}, "notes_on_the_results": {"notes": ["The anisotropy is not settled, since second variation couldn't be solved, and self-consistent runs alone aren't made for an order of so low a symmetry. The finest k-mesh has 36 points, with a smearing of 0.05 eV.", "The remaining notes are on the crystal's structure and ground state.", "The magnetic order is undecided, since the lowest states are too close to rank with confidence.", "The gap depends on the order: in r²SCAN+U and on the same k-points, another state, with opposed spins and no net moment, has a gap that is 0.13 eV wider."]}, "run_times": {"this_calculation": ["r²SCAN single point with force-theorem magnetic anisotropy, stopped by an error (24 atoms, 36 k-points, spin-polarised): 47 s on 16 vCPUs (AMD EPYC).", "r²SCAN single point (24 atoms, 36 k-points, spin-polarised): 22 s on 16 vCPUs (AMD EPYC).", "pymatgen, Ewald sums of magnetic dipoles: 2 s on 4 vCPUs (AMD EPYC).", "Together these used 19 vCPU-minutes."]}}